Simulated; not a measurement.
{"formula": "BaCu2As2", "space_group": "I4/mmm", "property": "optical response and colour of a metal", "method": {"name": "r²SCAN", "program": "dft", "known_error": "In our tests on 21 metals, its reflectance near 633 nm missed the measured one by 4 percentage points in the median, but by 19 to 28 in copper, TiN and AuAl₂, and in an earlier test by 38 in VN."}, "notes": ["The spectrum is that of independent particles, without local fields or spin–orbit coupling. The free electrons' damping isn't calculated, but taken as 0.1 eV. The transitions between bands are smeared by 0.1 eV, and their lifetimes, which would smooth peaks and dips, are left out.", "A reflectance is a flat surface's at normal incidence, and the colour is that of its mirror reflection in daylight. They and ε are means over polarisations. The film is free-standing and has that mean ε, and the sunlight is AM1.5G. The sphere is far smaller than the wavelength, and a value for a range is a mean over photon energy. The dip is the lowest clear local minimum from 390 to 750 nm, and its place is only rough.", "r²SCAN puts the filled d bands of Cu too high, so any transitions from them begin too low, in a true metal by some tenths of an eV.", "The lowest plasmon is taken as the first energy at which ε₁ rises through zero with an ε₂ under 2, or under 5 if that zero is sharp. The strongest peak of energy loss can lie far higher."], "caution": "The crystal's structure or ground state is in some doubt; see the notes after the results.", "structure": {"cell": {"a": 4.186, "c": 11.878}, "sites": [["Ba", "2a", 0, 0, 0], ["Cu", "4d", 0, 0.5, 0.25], ["As", "4e", 0, 0, 0.3571]], "relaxed_in": "r²SCAN", "starting_structure": "a calculated one from the Materials Project"}, "values": {"unscreened_plasma_energy_of_free_electrons_eV": 4.32, "least_unscreened_plasma_energy_over_polarisations_eV": 3.37, "polarisation_of_plasmon_and_onset": "across c", "lowest_plasmon_eV": 1.62, "interband_onset_eV": null, "width_of_clear_window_above_plasmon_eV": 0.0, "reflectance_percent": {"450 nm": 29, "550 nm": 32, "633 nm": 34, "650 nm": 34}, "permittivity_at_633_nm": {"ε1": 1.7, "ε2": 3.3}, "dip_in_reflectance": {"wavelength_nm": 450, "reflectance_percent": 29}, "interband_ε2": {"0.5 eV": 33, "0.75 eV": 39, "1 eV": 19, "1.25 eV": 8.0, "1.5 eV": 4.4, "2 eV": 3.2, "3 eV": 7.4, "5 eV": 8.2}, "colour_CIELAB": {"L*": 63, "a*": 1, "b*": 4, "C*": 4}, "sunlight_absorbed_by_an_opaque_piece_percent": 49, "daylight_through_a_10_nm_film_percent": 62, "width_of_hyperbolic_range_eV": 0.29, "absorption_of_a_small_sphere_in_water_um2_per_um3": {"400 to 700 nm": 19, "700 to 1350 nm": 15}, "mean_interband_ε2_from_800_to_2500_nm": 21}, "ground_state": {"method": "r²SCAN", "program": "dft", "energy_above_hull_meV_per_atom": 8, "magnetic_order": "none"}, "notes_on_the_results": {"notes": ["The free electrons' plasma energy is 4.32 eV (4.7 across c and 3.4 along c). The plasmon is given for light polarised across c, where the crystal conducts best. With the transitions between bands, the lowest plasmon lies at 1.62 eV, where that polarisation's ε₁ rises through zero and ε₂, with the free electrons' part, is 2.2. With such a loss a zero counts only if its width is under a fifth of its energy, and this one's is 0.24 eV, which depends on the assumed damping. By axis, the lowest plasmons are: 1.62 eV across c and none under 8 eV (a zero at 0.36 eV is too damped) along c.", "Up to 8 eV, the mean ε₂ of the transitions between bands has local peaks of 42 at 0.7 eV and 13 at 4.2 eV. For light polarised across c, the ε₂ of the transitions between bands is already over 1 at 0.3 eV, the lowest energy that is looked at, so no onset is given. It is over 1 at the plasmon, so no clear window, in which it would stay under 1, opens there.", "At 633 nm, by axis, ε is 5.2 + 2.9i across c and −5.3 + 4.2i along c. Depending on the polarisation, it reflects 19% across c and 64% along c, a contrast of 45 points.", "Between 0.5 and 5 eV, a small sphere of it in water absorbs with its most prominent peak at 1.47 eV, where its cross-section for each volume is 38 μm² per μm³ and ε is −3.0 + 2.8i for the polarisation that absorbs most. By 5 eV that cross-section has risen further, to 55. The sphere's plasmon needs ε₁ near −3.5 and a small ε₂.", "From 1.75 eV to 2.04 eV the crystal is hyperbolic: ε₁ is negative for one polarisation and positive for another, and in both larger in size than ε₂. The loss matters least at 1.86 eV, where ε is 4.0 + 2.5i across c and −7.1 + 4.4i along c. Its lower end is set by the positive ε₁, where ε is 2.2 + 2.2i across c. Its upper end is set by the negative ε₁, where ε is −4.0 + 4.0i along c.", "The remaining notes are on the crystal's structure and ground state.", "Learned potentials relaxed some other structures of this formula and put them higher, and DFT didn't calculate them, so one may still be lower."]}, "run_times": {"this_property": ["r²SCAN single point with independent-particle optics (5 atoms, 576 k-points, 36 empty bands): 3.0 min on 4 vCPUs (AMD EPYC)."]}}